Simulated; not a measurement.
{"formula": "NbV2Pt8", "space_group": "C2/m", "property": "orbital make-up of the electronic states", "method": {"name": "r²SCAN, with Löwdin's projections of the states", "program": "our DFT code", "known_error": "In our tests on 61 crystals, our DFT code and VASP agreed within 0.05 eV on a centre and 1 point on a share nine times in ten, but another choice of orbitals often changes a share by 10 to 60% of itself, and typically moves a centre by 0.1 eV, or by 0.3 for an early metal's d and 0.7 for a metal's p."}, "notes": ["Our DFT code projects the states on free atoms' orbitals, made orthogonal by Löwdin's method, and our own script averages over energy, so counts and shares are approximate.", "A shell's centre is the mean energy of the middle 80% of its filled states, over all its element's atoms, and its marks are the means around their 10% and 90% points. Its count includes its share of the bonds, so a formally empty shell has one too.", "Energies are from the Fermi level, and states are counted down to −12 eV, or −17 for Nb 4d and V 3d. A shell may have gaps between its marks, so its centre is a mean and needn't be a level. Weight in a distant band can pull a mark far out, and the centre too.", "Densities of states are of both spins, and are converged to about 5%, except beside narrow peaks and in dips. Those at the Fermi level are averaged over about 0.1 eV, so beside a steep edge they take in its tail.", "The rest of the states lies in shells that aren't named, such as most elements' outer s, or in no orbital, as between the atoms. Most metals' empty p shells aren't projected on, so their neighbours' counts and shares take in part of that weight.", "These states are calculated without spin–orbit coupling, which would split Pt 5d.", "The remaining notes are on the crystal's structure and ground state.", "r²SCAN can give a metal moments that are too large, or that the real one lacks, and can choose the wrong order."], "caution": "The crystal's structure or ground state is in some doubt; see the notes after the results.", "structure": {"cell": {"a": 14.127, "b": 3.919, "c": 6.263, "beta": 106.81}, "sites": [["Nb", "2a", 0, 0, 0], ["V", "4i", 0.2794, 0, 0.3572], ["Pt", "4i", 0.1032, 0, 0.4524], ["Pt", "4i", 0.1823, 0, 0.9164], ["Pt", "4i", 0.3593, 0, 0.8077], ["Pt", "4i", 0.4548, 0, 0.2713]], "relaxed_in": "r²SCAN", "starting_structure": "a calculated one from the Alexandria database"}, "values": {"filled_shells": {"Nb 4d": {"electrons_per_atom": 4.1, "centre_eV": -3.54, "lower_mark_eV": -6.6, "upper_mark_eV": -0.7}, "V 3d": {"electrons_per_atom": 3.8, "centre_eV": -2.25, "lower_mark_eV": -5.6, "upper_mark_eV": -0.3}, "Pt 5d": {"electrons_per_atom": 8.9, "centre_eV": -3.84, "lower_mark_eV": -6.2, "upper_mark_eV": -1.3}}, "states_at_the_fermi_level_per_eV_per_atom": 0.79, "mean_states_per_eV_per_atom_in_ranges_from_the_fermi_level": {"−1.5 to 0 eV": 0.83, "−0.3 to 0 eV": 0.72, "0 to 0.3 eV": 0.78, "0 to 1.5 eV": 0.83}, "shares_at_the_fermi_level_percent": {"Pt 5d": 43, "V 3d": 40, "Nb 4d": 7, "the rest": 11}, "states_at_the_fermi_level_per_eV_per_atom_of_its_element": {"Nb 4d": 0.59, "V 3d": 1.72, "Pt 5d": 0.47}}, "ground_state": {"method": "r²SCAN", "program": "our DFT code", "energy_above_hull_meV_per_atom": 36, "magnetic_order": "antiferromagnetic", "kind_of_order_is_decided_in_this_method": false}, "notes_on_the_results": {"notes": ["Within 1.5 eV of the Fermi level the density of states, per eV and atom and averaged over about 0.1 eV, is highest (1.00) at the upper end of that range. Within 1.5 eV of the Fermi level it is lowest (0.58) at +0.50 eV.", "The remaining notes are on the crystal's structure and ground state.", "The magnetic order is undecided, since the lowest states are too close to rank with confidence."]}, "run_times": {"this_property": ["Our DFT code, r²SCAN single point with density of states (22 atoms, 10×10×10 k-mesh, 18×18×18 k-mesh for the density of states, spin-polarised): 52 min on 16 vCPUs (AMD EPYC)."]}}